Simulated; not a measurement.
{"material": "AlN with Sc on 25% of the cation sites, as a (0001) film at +2% biaxial strain", "series": ["AlN with n Sc on cation sites, in a cell of 48 formula units, as a film at +2% strain: the number n changes", "AlN with 12 Sc on cation sites, in a cell of 48 formula units, as a film: the strain changes"], "method": "Plane-wave PAW DFT in our DFT code, with static nuclei, in a neutral periodic cell of 48 formula units, Al36Sc12N48. Structures were searched with the learned potential PET-MAD, which also proposed the steps, and relaxed on r²SCAN+rVV10's forces at the k-point (¼, ¼, ¼). Values in r²SCAN, PBEsol and LDA are each relaxed again in that functional, on its own lattice, and HSE06's are single points on the r²SCAN+rVV10 structures. Energies, gaps and charges are taken on four k-points that include Γ, after a search for lower electronic states, which also tries spin in the main method, and in the others if the gap is narrow. A gap is between the last filled and the first empty level there, a defect's included. The smooth cutoff is centred at 570 eV, or 510 eV in HSE06. The film is a bulk cell with no surfaces, whose plane is held at this strain from the same composition's stress-free wurtzite phase (positive is tensile). Its height is free. The cations are in one fixed quasi-random arrangement. Coordinations are Hoppe's effective ones, with their weighted bond lengths. The layered structure is the wurtzite's own cell, relaxed with each column's mean buckling held at zero, so it needn't be a minimum. Two cells' levels are lined up by the mean electrostatic potential at their N atoms. There is no vibrational, surface or interface energy.", "known_errors": ["The checks against measurements give mean differences, for r²SCAN+rVV10 unless another method is named. Our marks were set beforehand. A value's is in brackets, and changes between compositions or stresses have to be within 50% of their size, with 80% going the right way.", "The lattice constant a, against AlScN and GaScN films: 0.8% off on 13 values (mark 1%); the changes are 31% off; 9 of 9 go the right way. This met our marks.", "The ratio c/a, against AlScN, AlBN, GaScN and ZnMgO films: 0.9% off on 20 values (mark 1.5%); the changes are 33% off; 12 of 12 go the right way. This met our marks.", "The HSE06 gap, against AlScN, AlBN, AlYN and ZnMgO films: 12% off on 13 values (mark 10%); the changes are 39% off; 7 of 8 go the right way. This missed our marks.", "The dopant's share past which rock salt is lower than wurtzite, against where it first appears in films: 33% off on 4 values (mark 25%). This missed our marks. It's 49% against 35 to 40% in AlScN, 37% against 58% in ZnMgO, and 19% against 30% in AlCrN.", "Other dopants weren't checked, nor the effects of vacancies or strain.", "VASP's r²SCAN+rVV10 differs by 1% on 7 energies (of 339 meV per formula unit on average).", "In undoped crystals, on 33 energies (of 350 meV per formula unit on average), the differences from the RPA are 3% for r²SCAN+rVV10, 5% for r²SCAN, 9% for PBEsol, 6% for LDA and 4% for HSE06.", "A doped cell's stress-free phases are searched twice, the second time harder. So a lower form may remain.", "Another quasi-random arrangement of the dopants changed 36 energies between phases by 5% on average, and 27 meV per formula unit at most."], "energy_over_the_wurtzite_phase_meV_per_formula_unit": {"layered hexagonal (held flat)": {"r²SCAN+rVV10": 155.4, "r²SCAN": 165.6, "PBEsol": 118.8, "LDA": 111.7, "HSE06": 154.8, "methods_agree_on_the_sign": "yes"}}, "lowest_of_these": {"r²SCAN+rVV10": "wurtzite", "r²SCAN": "wurtzite", "PBEsol": "wurtzite", "LDA": "wurtzite", "HSE06": "wurtzite"}, "changes": {"from": "AlN with Sc on 25% of the cation sites, as a (0001) film at 0% biaxial strain", "the layered hexagonal (held flat) phase's energy over the wurtzite phase's, in meV per formula unit": {"r²SCAN+rVV10": -126.8, "r²SCAN": -125.9, "PBEsol": -121.4, "LDA": -124.8, "HSE06": -125.2, "methods_agree_on_the_sign": "yes"}, "the wurtzite phase's gap, in eV": {"r²SCAN+rVV10": -0.45, "r²SCAN": -0.44, "PBEsol": -0.46, "LDA": -0.49, "HSE06": -0.45, "methods_agree_on_the_sign": "yes"}, "the wurtzite phase's last filled and first empty levels, in eV": {"HSE06": [0.33, -0.12]}}, "phases": {"wurtzite": {"search": "PET-MAD relaxed 17 starts, of which 17 kept this phase, and r²SCAN+rVV10 refined 1.", "r²SCAN+rVV10": {"a_A": 3.285, "c_A": 4.885, "c_over_a": 1.487, "mean_u": 0.4015, "least_and_most_buckling_of_a_column_A": [0.24, 0.56], "volume_per_cation_site_A3": 22.82, "by_element": {"Al": {"coordination": 4.0, "bond_A": 1.916, "bader_charge_e": 2.49}, "Sc": {"coordination": 4.0, "bond_A": 2.095, "bader_charge_e": 1.9}, "N": {"coordination": 3.8, "bond_A": 1.946, "bader_charge_e": -2.34}}, "mean_stress_in_the_plane_GPa": 6.3}, "r²SCAN": {"a_A": 3.288, "c_A": 4.902}, "PBEsol": {"a_A": 3.291, "c_A": 4.864}, "LDA": {"a_A": 3.267, "c_A": 4.812}, "gap_eV": {"r²SCAN+rVV10": 3.48, "r²SCAN": 3.53, "PBEsol": 2.97, "LDA": 2.91, "HSE06": 4.36}}, "layered hexagonal (held flat)": {"r²SCAN+rVV10": {"a_A": 3.285, "c_A": 4.375, "c_over_a": 1.332, "mean_u": 0.5, "least_and_most_buckling_of_a_column_A": [0.0, 0.0], "volume_per_cation_site_A3": 20.44, "by_element": {"Al": {"coordination": 4.0, "bond_A": 1.901, "bader_charge_e": 2.52}, "Sc": {"coordination": 4.6, "bond_A": 2.067, "bader_charge_e": 1.86}, "N": {"coordination": 4.0, "bond_A": 1.935, "bader_charge_e": -2.35}}, "mean_stress_in_the_plane_GPa": -15.7}, "r²SCAN": {"a_A": 3.288, "c_A": 4.387}, "PBEsol": {"a_A": 3.291, "c_A": 4.363}, "LDA": {"a_A": 3.267, "c_A": 4.315}, "gap_eV": {"r²SCAN+rVV10": 2.04, "r²SCAN": 2.06, "PBEsol": 1.63, "LDA": 1.57, "HSE06": 2.85}, "last_filled_and_first_empty_levels'_shifts_from_the_wurtzite_phase_eV": {"HSE06": [1.15, -0.35]}}}, "r²SCAN+rVV10_structure_of_the_wurtzite_phase": {"cell_A": [[9.854, 0.0, 0.0], [0.0, 11.378, 0.0], [0.0, 0.0, 9.771]], "fractional_positions": {"Al": "0.9982 0.0044 0.0024; 0.1604 0.2517 0.0027; 0.9984 0.1631 0.2530; 0.1606 0.4124 0.2495; 0.9932 0.0017 0.5036; 0.1520 0.2539 0.5023; 0.9941 0.1692 0.7532; 0.1569 0.4163 0.7540; 0.0004 0.5003 0.0007; 0.0024 0.6706 0.2553; 0.1555 0.9187 0.2571; 0.9943 0.4984 0.5044; 0.1554 0.7532 0.5079; 0.9898 0.6638 0.7492; 0.1578 0.9205 0.7489; 0.3296 0.1732 0.2626; 0.5042 0.4085 0.2599; 0.5102 0.2473 0.5014; 0.3336 0.4953 0.0082; 0.5027 0.7484 0.9990; 0.5083 0.9208 0.2580; 0.5115 0.7511 0.5055; 0.5046 0.9124 0.7472; 0.8368 0.2475 0.0022; 0.6701 0.1604 0.2575; 0.6749 0.9976 0.5068; 0.8343 0.2501 0.5038; 0.6767 0.1653 0.7489; 0.8380 0.4167 0.7560; 0.6654 0.5011 0.9985; 0.8389 0.7493 0.0026; 0.8377 0.9188 0.2546; 0.6784 0.5022 0.5059; 0.8341 0.7507 0.5026; 0.6777 0.6706 0.7561; 0.8408 0.9145 0.7504", "Sc": "0.1559 0.7512 0.9871; 0.3304 0.0010 0.0017; 0.5023 0.2535 0.9971; 0.3323 0.9940 0.4836; 0.3267 0.1666 0.7322; 0.5050 0.4192 0.7350; 0.3309 0.6728 0.2412; 0.3264 0.4959 0.4825; 0.3332 0.6677 0.7386; 0.6734 0.9954 0.9894; 0.8358 0.4133 0.2399; 0.6695 0.6694 0.2396", "N": "0.9989 0.0029 0.1978; 0.1619 0.2478 0.1995; 0.9956 0.1643 0.4472; 0.1439 0.4106 0.4413; 0.9969 0.0059 0.6969; 0.1446 0.2579 0.6949; 0.9983 0.1685 0.9483; 0.1647 0.4171 0.9513; 0.0133 0.5104 0.1933; 0.1542 0.7608 0.2007; 0.9976 0.6640 0.4515; 0.1452 0.9117 0.4501; 0.9975 0.5004 0.6998; 0.1472 0.7560 0.7069; 0.9830 0.6557 0.9410; 0.1536 0.9276 0.9417; 0.3315 0.0033 0.2286; 0.5016 0.2440 0.2153; 0.3292 0.1832 0.4619; 0.5191 0.4121 0.4591; 0.3325 0.9833 0.7006; 0.5160 0.2406 0.6968; 0.3205 0.1753 0.9467; 0.4995 0.4294 0.9479; 0.3343 0.4831 0.2129; 0.5004 0.7671 0.1921; 0.3322 0.6839 0.4658; 0.5203 0.9111 0.4513; 0.3160 0.4917 0.6929; 0.5196 0.7511 0.6987; 0.3411 0.6588 0.9644; 0.4987 0.9047 0.9395; 0.6704 0.9992 0.2048; 0.8332 0.2345 0.1963; 0.6725 0.1619 0.4528; 0.8340 0.4148 0.4537; 0.6735 0.9982 0.7053; 0.8344 0.2526 0.6984; 0.6807 0.1715 0.9411; 0.8348 0.4144 0.9569; 0.6535 0.4920 0.1918; 0.8488 0.7585 0.1966; 0.6715 0.6649 0.4528; 0.8349 0.9156 0.4503; 0.6870 0.5100 0.7015; 0.8350 0.7529 0.6965; 0.6714 0.6683 0.9567; 0.8512 0.9079 0.9436"}}, "run_times": ["one phase's search with PET-MAD, and its r²SCAN+rVV10 relaxations in our DFT code (96 atoms): 156 s on 4 vCPUs (AMD EPYC).", "one phase's search with PET-MAD, and its r²SCAN+rVV10 relaxations in our DFT code (96 atoms): 131 s on 8 vCPUs (AMD EPYC).", "one phase's r²SCAN+rVV10 relaxations in our DFT code as a clamped film, with starts and steps from PET-MAD (96 atoms): 161 s on 4 vCPUs (AMD EPYC).", "one route's r²SCAN+rVV10 relaxations and elastic bands in our DFT code, with starts and steps from PET-MAD (96 atoms): 494 s on 8 vCPUs (AMD EPYC).", "r²SCAN+rVV10 single points in our DFT code, with a search for lower electronic states and Bader charges (96 atoms): 186 s on 16 vCPUs (AMD EPYC).", "the phases, bands and saddle relaxed again in r²SCAN, in our DFT code, with steps from PET-MAD (96 atoms): 408 s on 8 vCPUs (AMD EPYC).", "r²SCAN single points in our DFT code, with a search for lower electronic states (96 atoms): 115 s on 16 vCPUs (AMD EPYC).", "the phases, bands and saddle relaxed again in PBEsol, in our DFT code, with steps from PET-MAD (96 atoms): 351 s on 8 vCPUs (AMD EPYC).", "PBEsol single points in our DFT code, with a search for lower electronic states (96 atoms): 26 s on 16 vCPUs (AMD EPYC).", "the phases, bands and saddle relaxed again in LDA, in our DFT code, with steps from PET-MAD (96 atoms): 285 s on 8 vCPUs (AMD EPYC).", "LDA single points in our DFT code, with a search for lower electronic states (96 atoms): 33 s on 16 vCPUs (AMD EPYC).", "HSE06 single points in our DFT code, with a search for lower electronic states (96 atoms): 31 s on one H100."]}